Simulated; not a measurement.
{"formula": "Ni3Be2Si2", "space_group": "R3m", "property": "plasma frequency and Fermi velocity", "method": {"name": "r²SCAN", "program": "The DFT code and BoltzTraP2 26.3.1", "known_error": "In our tests on 28 metals, its plasma frequencies missed the measured ones by 13% in the median and were mostly too high, most of all in the magnets Fe and FeSn, at 1.7 and 2.6 times the measured."}, "notes": ["BoltzTraP2 interpolated the bands from 290 irreducible k-points. The sums over the Fermi surface are at 300 K, without spin–orbit coupling. The plasma frequency is Drude's, unscreened. All electrons are taken to have one mean free path λ, which isn't calculated. Correlations that make electrons heavier are left out."], "values": {"plasma_frequency_eV": 5.81, "rms_fermi_velocity_1e5_m_per_s": 6.65, "resistivity_times_mean_free_path_1e-16_ohm_m2": 10.7, "lowest_plasma_frequency_eV": 4.76, "highest_plasma_frequency_eV": 6.27, "resistivity_times_mean_free_path_along_best_axis_1e-16_ohm_m2": 9.27, "resistivity_times_mean_free_path_along_worst_axis_1e-16_ohm_m2": 15.2}, "structure": {"cell": {"a": 3.762, "c": 18.05}, "sites": [["Ni", "3a", 0, 0, 0], ["Ni", "3a", 0, 0, 0.2539], ["Ni", "3a", 0, 0, 0.5074], ["Be", "3a", 0, 0, 0.1235], ["Be", "3a", 0, 0, 0.6394], ["Si", "3a", 0, 0, 0.3836], ["Si", "3a", 0, 0, 0.8705]], "relaxed_in": "r²SCAN", "starting_structure": "a calculated one from the Open Quantum Materials Database"}, "ground_state": {"method": "r²SCAN", "program": "dft", "energy_above_hull_meV_per_atom": 15, "magnetic_order": "none"}, "notes_on_the_results": {"notes": ["The plasma frequency is 6.27 eV in the ab plane and 4.76 along c, with a root mean square of 5.81. On their own k-mesh, these sums have 0.31 states per eV and atom at the Fermi level.", "The resistivity times λ is 9.27 × 10⁻¹⁶ Ω m² in the ab plane and 15.2 along c, with a harmonic mean of 10.7."]}, "run_times": {"this_property": ["r²SCAN single point with band energies, 3 runs (7 atoms, 784 k-points): from 14 s (bands at 132 k-points) to 58 s (bands at 320 k-points) on 4 vCPUs (Intel Xeon), summing to 2.0 min.", "BoltzTraP2, band interpolation and Boltzmann transport, 2 runs (7 atoms, 5 bands): 15 s (132 irreducible k-points) and 17 s (290 irreducible k-points) on 4 vCPUs (AMD EPYC).", "Together these used 10 vCPU-minutes."]}}